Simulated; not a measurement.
{"series": "Guests on Se's site in As2Se3 (P2_1/c)", "what_changes": "the guest", "about": "These values are gathered from the members' own records, and the series may have further members that aren't given here. A pair of members is compared in the methods that have both. The methods disagree on it if two put it in opposite orders, each by more than any stated margin, and it's otherwise too close to tell if one is within that margin. Signs are counted likewise. A percentage is null where the mean size is within the margin. Agreement between methods doesn't show that they're right.", "quantities": [{"quantity": "the donor level, at which it stops being positive, in eV below the conduction-band bottom", "methods_and_checks": ["Each member is one guest atom in a supercell at one k-point, corrected for the cell's size, and usually by a larger cell in r²SCAN, which in narrow gaps has four. With VASP its structures were searched for in PBEsol and relaxed in r²SCAN, with rVV10 where that is named. The hybrids HSE06 and DD-RSH-CAM, in our DFT code, start mainly from those and from each other's, and r²SCAN's levels are set against HSE06's band edges, so the three aren't independent. Spin–orbit coupling is left out. Where an element has several sites, members may be on different ones. A value that isn't settled is left out, and the members' own records have further doubts. On 104 measured levels r²SCAN was 14% of the gap off on average, which passed our mark. It missed on 3d metals on a site and in Ge. On 105 measured levels HSE06 was 13% of the gap off on average, which passed our mark. It missed on 3d metals on a site, on interstitials and in Ge. On 98 measured levels DD-RSH-CAM was 16% of the gap off on average, which passed our mark. It missed on 3d metals on a site, on interstitials, in Ge, on single acceptors, on interstitial hydrogen and on 3d metals. The tests of the method as it's run here weren't blind: the calculation, and our rules for which values count, were refined after results on those cases had been seen, though nothing was fitted to them. In earlier blind tests against measurement, all three passed our mark on hydrogen and missed it on single donors, and r²SCAN passed it on 3d metals and missed it on single acceptors. A level in the gap is never negative, so the tally of signs says nothing here."], "members": [{"member": "H", "r²SCAN+rVV10": 1.15, "HSE06": 1.1, "DD-RSH-CAM": 1.15}, {"member": "B", "note": "It is (+1/−1) in each method.", "r²SCAN+rVV10": 1.2, "HSE06": 1.17, "DD-RSH-CAM": 1.22}, {"member": "C", "note": "It is (+2/0) in each method.", "r²SCAN+rVV10": 1.85, "HSE06": 1.81, "DD-RSH-CAM": 1.85}, {"member": "N", "note": "It is (+1/−1) in each method.", "r²SCAN+rVV10": 1.55, "HSE06": 1.44, "DD-RSH-CAM": 1.49}, {"member": "O", "note": "None was found in HSE06 and DD-RSH-CAM. None is counted, though there may be one, in r²SCAN+rVV10. It has no larger supercell."}, {"member": "F", "r²SCAN+rVV10": 1.11, "HSE06": 1.07, "DD-RSH-CAM": 1.11}, {"member": "Si", "note": "It is (+2/0) in DD-RSH-CAM.", "r²SCAN+rVV10": 1.22, "HSE06": 1.21, "DD-RSH-CAM": 1.27}, {"member": "P", "note": "It is (+1/−1) in HSE06 and DD-RSH-CAM.", "r²SCAN+rVV10": 1.14, "HSE06": 1.06, "DD-RSH-CAM": 1.11}, {"member": "S", "note": "None was found in r²SCAN+rVV10 and HSE06. None is counted, though there may be one, in DD-RSH-CAM."}, {"member": "Cl", "r²SCAN+rVV10": 1.0, "HSE06": 0.96, "DD-RSH-CAM": 1.01}, {"member": "Ge", "note": "It is (+2/0) in each method.", "r²SCAN+rVV10": 1.49, "HSE06": 1.53, "DD-RSH-CAM": 1.56}, {"member": "Br", "r²SCAN+rVV10": 0.99, "HSE06": 0.95, "DD-RSH-CAM": 1.0}, {"member": "Sn", "note": "It is (+2/0) in HSE06 and DD-RSH-CAM.", "r²SCAN+rVV10": 1.25, "HSE06": 1.27, "DD-RSH-CAM": 1.31}, {"member": "Sb", "r²SCAN+rVV10": 1.49, "HSE06": 1.48, "DD-RSH-CAM": 1.53}, {"member": "Te", "note": "None is counted, though there may be one, in r²SCAN+rVV10 and HSE06. It isn't settled in DD-RSH-CAM."}, {"member": "I", "r²SCAN+rVV10": 0.92, "HSE06": 0.87, "DD-RSH-CAM": 0.93}, {"member": "Bi", "r²SCAN+rVV10": 1.41, "HSE06": 1.41, "DD-RSH-CAM": 1.46}], "agreement": {"margin": 0.05, "all methods": {"on_each_member's_sign": {"agree": 14, "disagree": 0}, "on_each_pair's_order": {"agree": 79, "disagree": 1, "too_close_to_tell": 11}}, "HSE06 against r²SCAN+rVV10": {"on_each_member's_sign": {"agree": 14, "disagree": 0}, "on_each_pair's_order": {"agree": 79, "disagree": 1, "too_close_to_tell": 11}, "mean_difference": -0.0314, "mean_absolute_difference_as_percent_of_the_mean_size": 3.2, "mean_absolute_difference_in_changes_between_members_as_percent_of_their_mean_size": 14.7}, "DD-RSH-CAM against r²SCAN+rVV10": {"on_each_member's_sign": {"agree": 14, "disagree": 0}, "on_each_pair's_order": {"agree": 79, "disagree": 1, "too_close_to_tell": 11}, "mean_difference": 0.0164, "mean_absolute_difference_as_percent_of_the_mean_size": 2.3, "mean_absolute_difference_in_changes_between_members_as_percent_of_their_mean_size": 13.7}}}, {"quantity": "the acceptor level, at which it turns negative, in eV above the valence-band top", "methods_and_checks": ["Each member is one guest atom in a supercell at one k-point, corrected for the cell's size, and usually by a larger cell in r²SCAN, which in narrow gaps has four. With VASP its structures were searched for in PBEsol and relaxed in r²SCAN, with rVV10 where that is named. The hybrids HSE06 and DD-RSH-CAM, in our DFT code, start mainly from those and from each other's, and r²SCAN's levels are set against HSE06's band edges, so the three aren't independent. Spin–orbit coupling is left out. Where an element has several sites, members may be on different ones. A value that isn't settled is left out, and the members' own records have further doubts. On 104 measured levels r²SCAN was 14% of the gap off on average, which passed our mark. It missed on 3d metals on a site and in Ge. On 105 measured levels HSE06 was 13% of the gap off on average, which passed our mark. It missed on 3d metals on a site, on interstitials and in Ge. On 98 measured levels DD-RSH-CAM was 16% of the gap off on average, which passed our mark. It missed on 3d metals on a site, on interstitials, in Ge, on single acceptors, on interstitial hydrogen and on 3d metals. The tests of the method as it's run here weren't blind: the calculation, and our rules for which values count, were refined after results on those cases had been seen, though nothing was fitted to them. In earlier blind tests against measurement, all three passed our mark on hydrogen and missed it on single donors, and r²SCAN passed it on 3d metals and missed it on single acceptors. A level in the gap is never negative, so the tally of signs says nothing here."], "members": [{"member": "H", "r²SCAN+rVV10": 1.06, "HSE06": 1.12, "DD-RSH-CAM": 1.19}, {"member": "B", "note": "It is (+1/−1) in each method.", "r²SCAN+rVV10": 0.8, "HSE06": 0.86, "DD-RSH-CAM": 0.94}, {"member": "C", "note": "It is (0/−2) in each method.", "r²SCAN+rVV10": 1.56, "HSE06": 1.69, "DD-RSH-CAM": 1.75}, {"member": "N", "note": "It is (+1/−1) in each method.", "r²SCAN+rVV10": 0.45, "HSE06": 0.6, "DD-RSH-CAM": 0.66}, {"member": "O", "note": "It is (0/−2) in r²SCAN+rVV10. None was found in HSE06 and DD-RSH-CAM. It has no larger supercell.", "r²SCAN+rVV10": 1.95}, {"member": "F", "r²SCAN+rVV10": 1.13, "HSE06": 1.22, "DD-RSH-CAM": 1.28}, {"member": "Si", "r²SCAN+rVV10": 1.11, "HSE06": 1.22, "DD-RSH-CAM": 1.29}, {"member": "P", "note": "It is (+1/−1) in HSE06 and DD-RSH-CAM.", "r²SCAN+rVV10": 0.89, "HSE06": 0.98, "DD-RSH-CAM": 1.04}, {"member": "S", "note": "None was found in r²SCAN+rVV10 and HSE06. None is counted, though there may be one, in DD-RSH-CAM."}, {"member": "Cl", "r²SCAN+rVV10": 1.51, "HSE06": 1.65, "DD-RSH-CAM": 1.71}, {"member": "Ge", "r²SCAN+rVV10": 1.14, "HSE06": 1.27, "DD-RSH-CAM": 1.34}, {"member": "Br", "r²SCAN+rVV10": 1.31, "HSE06": 1.37, "DD-RSH-CAM": 1.44}, {"member": "Sn", "r²SCAN+rVV10": 1.57, "HSE06": 1.67, "DD-RSH-CAM": 1.75}, {"member": "Sb", "r²SCAN+rVV10": 1.02, "HSE06": 1.07, "DD-RSH-CAM": 1.13}, {"member": "Te", "note": "None is counted, though there may be one, in r²SCAN+rVV10 and HSE06. It isn't settled in DD-RSH-CAM."}, {"member": "I", "note": "None is counted, though there may be one, in r²SCAN+rVV10.", "HSE06": 1.71, "DD-RSH-CAM": 1.77}, {"member": "Bi", "r²SCAN+rVV10": 1.1, "HSE06": 1.16, "DD-RSH-CAM": 1.21}], "agreement": {"margin": 0.05, "all methods": {"on_each_member's_sign": {"agree": 14, "disagree": 0}, "on_each_pair's_order": {"agree": 77, "disagree": 0, "too_close_to_tell": 14}}, "HSE06 against r²SCAN+rVV10": {"on_each_member's_sign": {"agree": 13, "disagree": 0}, "on_each_pair's_order": {"agree": 66, "disagree": 0, "too_close_to_tell": 12}, "mean_difference": 0.0946, "mean_absolute_difference_as_percent_of_the_mean_size": 8.4, "mean_absolute_difference_in_changes_between_members_as_percent_of_their_mean_size": 11.4}, "DD-RSH-CAM against r²SCAN+rVV10": {"on_each_member's_sign": {"agree": 13, "disagree": 0}, "on_each_pair's_order": {"agree": 66, "disagree": 0, "too_close_to_tell": 12}, "mean_difference": 0.16, "mean_absolute_difference_as_percent_of_the_mean_size": 14.2, "mean_absolute_difference_in_changes_between_members_as_percent_of_their_mean_size": 11.5}}}, {"quantity": "formation energy from the elements at 0 K, with the Fermi level in mid-gap, in eV", "methods_and_checks": ["The guest comes from its element at 0 K, and any atom that it replaces returns to its own, so no compound limits their chemical potentials. The Fermi level is in the middle of HSE06's gap, and each method has its own lowest charge there. The elements have r²SCAN's structures and magnetic orders in each method, but for weak moments and moves worth under 0.05 eV, and any change that r²SCAN found in a larger supercell is added in each. Unless it's noted otherwise, the r²SCAN and rev-vdW-DF2 values are VASP's, shifted by our DFT code's difference from it on single points in r²SCAN. The HSE06 value comes from the same code and supercells as its levels, with no dispersion forces. The rev-vdW-DF2 value comes from single points in VASP on r²SCAN's structures and spins, at each charge within 0.5 eV of the lowest in r²SCAN. HSE06's and rev-vdW-DF2's formation energies haven't been checked against measurements."], "members": [{"member": "H", "note": "The charge in mid-gap is 0 in r²SCAN+rVV10, 0 in HSE06, +1 in rev-vdW-DF2.", "r²SCAN+rVV10": 1.19, "HSE06": 1.05, "rev-vdW-DF2": 1.21}, {"member": "B", "r²SCAN+rVV10": 1.74, "HSE06": 1.59, "rev-vdW-DF2": 1.9}, {"member": "C", "r²SCAN+rVV10": 3.09, "HSE06": 2.93, "rev-vdW-DF2": 3.08}, {"member": "N", "r²SCAN+rVV10": 1.63, "HSE06": 1.84, "rev-vdW-DF2": 1.68}, {"member": "O", "note": "It has no larger supercell.", "r²SCAN+rVV10": -1.5, "HSE06": -1.42, "rev-vdW-DF2": -1.5}, {"member": "F", "note": "The charge in mid-gap is 0 in r²SCAN+rVV10, 0 in HSE06, +1 in rev-vdW-DF2.", "r²SCAN+rVV10": -1.72, "HSE06": -1.67, "rev-vdW-DF2": -1.7}, {"member": "Si", "r²SCAN+rVV10": 2.01, "HSE06": 1.91, "rev-vdW-DF2": 1.76}, {"member": "P", "r²SCAN+rVV10": 1.25, "HSE06": 1.3, "rev-vdW-DF2": 1.16}, {"member": "S", "r²SCAN+rVV10": -0.09, "HSE06": -0.07, "rev-vdW-DF2": -0.1}, {"member": "Cl", "note": "The charge in mid-gap is 0 in r²SCAN+rVV10, +1 in HSE06, +1 in rev-vdW-DF2.", "r²SCAN+rVV10": -0.02, "HSE06": 0.19, "rev-vdW-DF2": -0.21}, {"member": "Ge", "r²SCAN+rVV10": 1.65, "HSE06": 1.57, "rev-vdW-DF2": 1.36}, {"member": "Br", "r²SCAN+rVV10": 0.48, "HSE06": 0.5, "rev-vdW-DF2": 0.31}, {"member": "Sn", "r²SCAN+rVV10": 1.21, "HSE06": 1.25, "rev-vdW-DF2": 0.95}, {"member": "Sb", "note": "The charge in mid-gap is 0 in r²SCAN+rVV10, 0 in HSE06, −1 in rev-vdW-DF2.", "r²SCAN+rVV10": 1.12, "HSE06": 1.18, "rev-vdW-DF2": 1.03}, {"member": "Te", "r²SCAN+rVV10": 0.25, "HSE06": 0.26, "rev-vdW-DF2": 0.2}, {"member": "I", "r²SCAN+rVV10": 0.85, "HSE06": 0.93, "rev-vdW-DF2": 0.63}, {"member": "Bi", "r²SCAN+rVV10": 1.01, "HSE06": 1.11, "rev-vdW-DF2": 0.96}], "agreement": {"margin": 0.1, "all methods": {"on_each_member's_sign": {"agree": 15, "disagree": 1, "too_close_to_tell": 1}, "on_each_pair's_order": {"agree": 121, "disagree": 5, "too_close_to_tell": 10}}, "HSE06 against r²SCAN+rVV10": {"on_each_member's_sign": {"agree": 15, "disagree": 0, "too_close_to_tell": 2}, "on_each_pair's_order": {"agree": 123, "disagree": 1, "too_close_to_tell": 12}, "mean_difference": 0.0176, "mean_absolute_difference_as_percent_of_the_mean_size": 7.5, "mean_absolute_difference_in_changes_between_members_as_percent_of_their_mean_size": 9.5}, "rev-vdW-DF2 against r²SCAN+rVV10": {"on_each_member's_sign": {"agree": 15, "disagree": 0, "too_close_to_tell": 2}, "on_each_pair's_order": {"agree": 124, "disagree": 1, "too_close_to_tell": 11}, "mean_difference": -0.0841, "mean_absolute_difference_as_percent_of_the_mean_size": 9.3, "mean_absolute_difference_in_changes_between_members_as_percent_of_their_mean_size": 11.0}}}, {"quantity": "its charge with the Fermi level in mid-gap", "methods_and_checks": ["Each member is one guest atom in a supercell at one k-point, corrected for the cell's size, and usually by a larger cell in r²SCAN, which in narrow gaps has four. With VASP its structures were searched for in PBEsol and relaxed in r²SCAN, with rVV10 where that is named. The hybrids HSE06 and DD-RSH-CAM, in our DFT code, start mainly from those and from each other's, and r²SCAN's levels are set against HSE06's band edges, so the three aren't independent. Spin–orbit coupling is left out. Where an element has several sites, members may be on different ones. A value that isn't settled is left out, and the members' own records have further doubts. On 104 measured levels r²SCAN was 14% of the gap off on average, which passed our mark. It missed on 3d metals on a site and in Ge. On 105 measured levels HSE06 was 13% of the gap off on average, which passed our mark. It missed on 3d metals on a site, on interstitials and in Ge. On 98 measured levels DD-RSH-CAM was 16% of the gap off on average, which passed our mark. It missed on 3d metals on a site, on interstitials, in Ge, on single acceptors, on interstitial hydrogen and on 3d metals. The tests of the method as it's run here weren't blind: the calculation, and our rules for which values count, were refined after results on those cases had been seen, though nothing was fitted to them. In earlier blind tests against measurement, all three passed our mark on hydrogen and missed it on single donors, and r²SCAN passed it on 3d metals and missed it on single acceptors. In the tallies, a charge of 0 or two equal charges count as too close to tell."], "members": [{"member": "H", "r²SCAN+rVV10": 0.0, "HSE06": 0.0, "DD-RSH-CAM": 0.0}, {"member": "B", "r²SCAN+rVV10": -1.0, "HSE06": -1.0, "DD-RSH-CAM": -1.0}, {"member": "C", "r²SCAN+rVV10": 0.0, "HSE06": 0.0, "DD-RSH-CAM": 0.0}, {"member": "N", "r²SCAN+rVV10": -1.0, "HSE06": -1.0, "DD-RSH-CAM": -1.0}, {"member": "O", "note": "It has no larger supercell.", "r²SCAN+rVV10": 0.0, "HSE06": 0.0, "DD-RSH-CAM": 0.0}, {"member": "F", "r²SCAN+rVV10": 0.0, "HSE06": 0.0, "DD-RSH-CAM": 0.0}, {"member": "Si", "r²SCAN+rVV10": 0.0, "HSE06": 0.0, "DD-RSH-CAM": 0.0}, {"member": "P", "r²SCAN+rVV10": -1.0, "HSE06": -1.0, "DD-RSH-CAM": -1.0}, {"member": "S", "r²SCAN+rVV10": 0.0, "HSE06": 0.0, "DD-RSH-CAM": 0.0}, {"member": "Cl", "r²SCAN+rVV10": 0.0, "HSE06": 1.0, "DD-RSH-CAM": 1.0}, {"member": "Ge", "r²SCAN+rVV10": 0.0, "HSE06": 0.0, "DD-RSH-CAM": 0.0}, {"member": "Br", "r²SCAN+rVV10": 1.0, "HSE06": 1.0, "DD-RSH-CAM": 1.0}, {"member": "Sn", "r²SCAN+rVV10": 0.0, "HSE06": 0.0, "DD-RSH-CAM": 0.0}, {"member": "Sb", "r²SCAN+rVV10": 0.0, "HSE06": 0.0, "DD-RSH-CAM": 0.0}, {"member": "Te", "r²SCAN+rVV10": 0.0, "HSE06": 0.0}, {"member": "I", "r²SCAN+rVV10": 1.0, "HSE06": 1.0, "DD-RSH-CAM": 1.0}, {"member": "Bi", "r²SCAN+rVV10": 0.0, "HSE06": 0.0, "DD-RSH-CAM": 0.0}], "agreement": {"all methods": {"on_each_member's_sign": {"agree": 5, "disagree": 0, "too_close_to_tell": 12}, "on_each_pair's_order": {"agree": 64, "disagree": 0, "too_close_to_tell": 72}}, "HSE06 against r²SCAN+rVV10": {"on_each_member's_sign": {"agree": 5, "disagree": 0, "too_close_to_tell": 12}, "on_each_pair's_order": {"agree": 64, "disagree": 0, "too_close_to_tell": 72}, "mean_difference": 0.0588, "mean_absolute_difference_as_percent_of_the_mean_size": 20.0, "mean_absolute_difference_in_changes_between_members_as_percent_of_their_mean_size": 22.2}, "DD-RSH-CAM against r²SCAN+rVV10": {"on_each_member's_sign": {"agree": 5, "disagree": 0, "too_close_to_tell": 11}, "on_each_pair's_order": {"agree": 59, "disagree": 0, "too_close_to_tell": 61}, "mean_difference": 0.0625, "mean_absolute_difference_as_percent_of_the_mean_size": 20.0, "mean_absolute_difference_in_changes_between_members_as_percent_of_their_mean_size": 22.4}}}, {"quantity": "the distance from the guest to its nearest atom at that charge, in Å", "methods_and_checks": ["It is VASP's, in the first supercell, after a search in PBEsol, and wasn't checked against measurement. Each functional relaxes from the last one's structure, and stops once it's predicted to gain under 8 meV more (16 in r²SCAN, after its first step), so distances may be a few hundredths of an Å off its own minimum, or still the last one's."], "members": [{"member": "H", "r²SCAN+rVV10": 1.55}, {"member": "B", "r²SCAN+rVV10": 2.03}, {"member": "C", "r²SCAN+rVV10": 1.96}, {"member": "N", "r²SCAN+rVV10": 1.76}, {"member": "O", "note": "It has no larger supercell.", "r²SCAN+rVV10": 1.8}, {"member": "F", "r²SCAN+rVV10": 1.79}, {"member": "Si", "r²SCAN+rVV10": 2.39}, {"member": "P", "r²SCAN+rVV10": 2.29}, {"member": "S", "r²SCAN+rVV10": 2.26}, {"member": "Cl", "r²SCAN+rVV10": 2.25}, {"member": "Ge", "r²SCAN+rVV10": 2.47}, {"member": "Br", "r²SCAN+rVV10": 2.44}, {"member": "Sn", "r²SCAN+rVV10": 2.77}, {"member": "Sb", "r²SCAN+rVV10": 2.69}, {"member": "Te", "r²SCAN+rVV10": 2.65}, {"member": "I", "r²SCAN+rVV10": 2.67}, {"member": "Bi", "r²SCAN+rVV10": 2.79}]}]}